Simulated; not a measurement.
{"formula": "Pb7O4(BO3)Br3", "space_group": "C2/c", "property": "relaxed structure and ground state", "method": {"name": "BLYP", "program": "dft", "in_general": "The crystal is relaxed with density functional theory in a plane-wave PAW code, using BLYP, a GGA functional, with spin. DFT starts from a learned potential's guess (PET-MAD or PET-OMat) where that lies near the starting structure, and from the starting structure too where the guess goes far. A few collinear magnetic orders are tried wherever a moment survives, and the relaxation keeps the starting symmetry unless such an order lowers it. All this is at 0 K, for perfectly ordered crystals, without zero-point energy, spin–orbit coupling, a Hubbard U or long-range dispersion forces.", "caveats": ["Spin–orbit coupling, which is left out, may narrow this gap. In our tests on 186 insulators with lead, pooled over methods from PBE and r²SCAN to hybrids and G₀W₀, it took 0.3 eV off the gap in the median, and up to 1.4."]}, "structure": {"cell": {"a": 17.614, "b": 9.256, "c": 22.884, "beta": 99.04}, "sites": [["Pb", "8f", 0.0311, 0.1525, 0.9528], ["Pb", "8f", 0.0372, 0.2432, 0.1114], ["Pb", "8f", 0.1058, 0.4626, 0.5149], ["Pb", "8f", 0.1097, 0.3701, 0.6749], ["Pb", "8f", 0.1575, 0.2413, 0.287], ["Pb", "8f", 0.1806, 0.0716, 0.5766], ["Pb", "8f", 0.2421, 0.1591, 0.8557], ["B", "8f", 0.216, -0.0192, 0.7155], ["O", "8f", 0.0144, 0.3475, 0.0184], ["O", "8f", 0.0631, 0.0447, 0.0517], ["O", "8f", 0.0994, 0.2628, 0.5854], ["O", "8f", 0.1372, 0.4288, 0.1208], ["O", "8f", 0.1905, 0.1469, 0.186], ["O", "8f", 0.2316, 0.0278, 0.2776], ["O", "8f", 0.2239, 0.1079, 0.6856], ["Br", "4c", 0.25, 0.25, 0], ["Br", "4e", 0, 1.057, 0.25], ["Br", "8f", 0.0621, 0.4478, 0.8452], ["Br", "8f", 0.1699, 0.1488, 0.4173]], "relaxed_in": "BLYP", "starting_structure": "a measured one from the Crystallography Open Database", "before_relaxation": {"space_group": "C2/c", "cell": {"a": 16.197, "b": 8.928, "c": 21.278, "beta": 97.88}, "sites": [["Pb", "8f", 0.0327, 0.1523, 0.9465], ["Pb", "8f", 0.0384, 0.2387, 0.1143], ["Pb", "8f", 0.1122, 0.4602, 0.5144], ["Pb", "8f", 0.1144, 0.3654, 0.6833], ["Pb", "8f", 0.1393, 0.2347, 0.2827], ["Pb", "8f", 0.1901, 0.0647, 0.5756], ["Pb", "8f", 0.2295, 0.1655, 0.8533], ["B", "8f", 0.2165, 0.0036, 0.716], ["O", "8f", 0.0158, 0.3455, 0.0181], ["O", "8f", 0.066, 0.0442, 0.0491], ["O", "8f", 0.1024, 0.2611, 0.5892], ["O", "8f", 0.1428, 0.4212, 0.1253], ["O", "8f", 0.1899, 0.1037, 0.1706], ["O", "8f", 0.2286, 0.0388, 0.279], ["O", "8f", 0.2336, 0.1463, 0.6986], ["Br", "4c", 0.25, 0.25, 0], ["Br", "4e", 0, 0.9516, 0.25], ["Br", "8f", 0.0765, 0.4611, 0.8505], ["Br", "8f", 0.1693, 0.1418, 0.417]]}}, "values": {"volume_Å3_per_atom": 25.59, "density_g_per_cm3": 6.54, "formation_energy_eV_per_atom": -1.414, "band_gap_eV": 2.33, "least_direct_gap_eV": 2.36, "magnetic_order": "none"}, "measured": ["The calculation began from the structure of COD 4336254 (Dong et al., Inorganic Chemistry, 2013, doi:10.1021/ic401655h)."], "notes_on_the_results": {"notes": ["Relaxed Pb₇O₄(BO₃)Br₃: space group C2/c, 72 atoms in the primitive cell, 25.59 Å³ per atom, 6.54 g/cm³", "Neighbours: Pb1 has 4 O (1 at 2.39, 2 at 2.46 and 1 at 2.54 Å), 8 Pb at 3.71 to 4.11 Å and 3 Br (1 at 3.78, 1 at 3.88 and 1 at 3.94 Å). Pb2 has 3 O (1 at 2.31, 1 at 2.38 and 1 at 2.45 Å), 3 Br (1 at 3.57, 1 at 3.71 and 1 at 3.76 Å) and 2 Pb at 3.71 and 3.82 Å [1 more O at 3.09 Å]. Pb3 has 4 O (2 at 2.39, 1 at 2.47 and 1 at 2.60 Å), 1 Br at 3.73 Å and 4 Pb (2 at 3.75, 1 at 3.82 and 1 at 3.89 Å) [2 more Br at 3.93 to 3.94 Å]. Pb4 has 3 O (1 at 2.26, 1 at 2.33 and 1 at 2.99 Å, the nearest two 82° apart) and 1 Br at 3.08 Å [PbO₃Br, all to one side, with angles of 71 to 145°; 1 more O at 3.14 Å]. Pb5 has 3 O (1 at 2.40, 1 at 2.51 and 1 at 2.62 Å) and 3 Br (1 at 3.08, 1 at 3.25 and 1 at 3.69 Å) [1 more O at 3.73 Å]. Pb6 has 3 O (1 at 2.30, 1 at 2.32 and 1 at 2.51 Å), 3 Br (1 at 3.68, 1 at 3.69 and 1 at 3.76 Å) and 1 Pb at 3.76 Å [1 more O at 3.20 Å]. Pb7 has 3 O (1 at 2.26, 1 at 2.43 and 1 at 2.47 Å) and 2 Br at 3.39 and 3.51 Å [1 more Br at 4.12 Å]. B has 3 O (1 at 1.38, 1 at 1.40 and 1 at 1.41 Å). O1 and O3 have 4 Pb at 2.26 to 2.54 Å. O2 and O4 have 4 Pb at 2.26 to 2.60 Å. O5 and O7 have 1 B at 1.38 to 1.40 Å and 2 Pb at 2.43 to 2.62 Å. O6 has 1 B at 1.41 Å and 3 Pb (1 at 2.40, 1 at 2.47 and 1 at 2.99 Å). Br1 has 8 Pb at 3.39 to 3.94 Å. Br2 has 4 Pb (2 at 3.25 and 2 at 3.76 Å, the nearest two 117° apart). Br3 has 4 Pb (1 at 3.08 and 3 at 3.57 to 3.78 Å). Br4 has 5 Pb (1 at 3.08 and 4 at 3.51 to 3.71 Å). The shortest Pb–B distance is 2.92 Å.", "DFT ends in this structure from a learned potential's guess, which lay near the starting structure.", "Formation energy: −1.414 eV per atom, from fcc Pb (space group Fm-3m), α-rhombohedral B (space group R-3m), O₂ molecules and solid Br₂ (space group Cmce).", "Magnetism: no moments survive from a start with parallel spins.", "Band gap (BLYP): 2.33 eV, indirect, from a point near k = (0.33, 0.39, 0.17) to Γ. At their nearest, the two edges' k-points lie 0.30 Å⁻¹ apart. The least direct gap is 2.36 eV, at Γ. Spin–orbit coupling, which is left out, may narrow this gap. In our tests on 186 insulators with lead, pooled over methods from PBE and r²SCAN to hybrids and G₀W₀, it took 0.3 eV off the gap in the median, and up to 1.4. Here k is in the reciprocal axes of the conventional cell."]}, "run_times": {"this_calculation": ["The learned potential PET-MAD, first guess at the structure, which DFT may not use (72 atoms): 17 s on 4 vCPUs (AMD EPYC).", "BLYP single point (72 atoms, 9 k-points, spin-polarised): 1.9 min on 16 vCPUs (Intel Xeon).", "BLYP relaxation, 3 runs (72 atoms): from 19 s (9 k-points, 2 steps) to 74 s (9 k-points, 13 steps) on 16 vCPUs (AMD EPYC), summing to 2.2 min.", "BLYP single point with band energies, 3 runs (72 atoms, 9 k-points): from 44 s (bands at 15 k-points) to 63 s (bands at 28 k-points) on 16 vCPUs (AMD EPYC), summing to 2.8 min.", "Together these used 1.9 vCPU-hours."]}}